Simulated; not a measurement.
{"material": "amorphous SiO₂/largely crystalline HfO₂ with an oxide layer of 75% La and 25% P", "family": "dipole layers between amorphous silica and largely crystalline hafnia", "design": {"dopant": "La", "codopant": "P", "share": 25}, "added_cations_1e14_per_cm2": {"La": 5.44, "P": 1.81}, "method": "Learned potentials made this structure. NEP89 quenched the two films, and PET-MAD relaxed them, and then, with every mass set to 25 u, melted the middle of the stack at 5000 K, held it at 3200 K for 4.5 ps, cooled it to 1400 K in 9 ps and then to 100 K, and relaxed it. r²SCAN at 500 eV (PAW, Γ point, dipole correction) then relaxed it for up to 12 steps, towards 0.12 eV/Å. Atoms tagged 0 stayed where the potentials put them, and those tagged 2 moved as one body. The undoped stacks' and crystalline oxides' values were calculated beforehand in the DFT code, with the same PAW files. A threshold shift is the vacuum step of a blank, which is the same stack with a layer of HfO₂, less this stack's. In trials with P alone, no chain of bonds joined the silica to the hafnia in 3 of 16 cells. The shift of such a cell is that of two separate faces with the oxide between them, and not of a bonded gate stack.", "check_against_measurements": "This method missed its check: for six elements, differences between mean shifts were 0.32 V off, where 0.25 was allowed and predicting no change gives 0.44. That supports a large change's direction, and not its size. The other quantities are unchecked. No measured shift was compared for P.", "limits": "There is no silicon channel, gate metal or fixed charge, and the layer was put at the interface by hand. The potentials have no explicit long-range electrostatics. PET-MAD's energies favour large dipoles more than r²SCAN's do, so it probably exaggerates differences between layers. The slab's free faces can set its gap. The melt's height is fixed by an assumed volume for each oxide, which the added thickness mostly repeats.", "note": "This is one small glass. Its step scatters from glass to glass by 0.6 to 1.2 V, depending on the layer, so only the mean of many is a prediction. A state's shares are as the DFT code divides it among the atoms, and another division would give other shares.", "zero_of_the_shifts": "The blank only adds HfO₂ to HfO₂, which should shift nothing, yet its vacuum step lies 0.26 ± 0.05 V from that of the stack with no layer, for an unknown cause. So the zero of these shifts is unsure by about that much, and those from the blank were mostly more negative than the measured ones.", "threshold_shift_of_all_cells_V": {"mean": -0.515, "standard_error": 0.074, "cells": 128, "mean_from_the_stack_with_no_layer": -0.25}, "r2SCAN": {"vacuum_step_hafnia_less_silica_eV": -1.187, "slab_gap_eV": 4.454, "highest_filled_state_shares": {"O": 0.95, "Si": 0.0, "Hf": 0.04, "La": 0.0, "P": 0.0}, "lowest_empty_state_shares": {"O": 0.38, "Si": 0.0, "Hf": 0.62, "La": 0.0, "P": 0.0}, "threshold_shift_V": 0.042, "largest_force_left_eV_per_angstrom": 0.079, "dopants": {"La": {"effective_coordination_number": 5.08, "oxygen_bond_angstrom": 2.428, "share_of_its_oxygens_on_Si": 0.38, "share_of_its_oxygens_on_Hf": 0.54}, "P": {"effective_coordination_number": 3.96, "oxygen_bond_angstrom": 1.533, "share_of_its_oxygens_on_Si": 0.25, "share_of_its_oxygens_on_Hf": 0.38}}, "Si_O_Si_bridges": 41, "oxygens_on_one_Si": 14, "O_O_bonds": 0}, "structure_from_the_learned_potentials": {"cell_angstrom": [10.5, 10.5, 30.0], "elements": "O O O O O O O O O Si O O Si Si O Si Si Si O O O O O O O Si O O O O O Si O O O O O O O O O O Si Si Si O Si O O O Si O O O Si Si O O Si Si Si O Si O Si Si O O Si O Si Si O Hf O O Hf Hf Hf O O Hf Hf O O O O Hf O O O O Hf Hf Hf Hf Hf O O O O Hf Hf O O O Hf O Hf O O O Hf Hf O O Hf O O Hf O Hf O O O Hf Hf O O O O O O Hf O O O O O O O O O O La O O O O La O O P La O O La O O La O La O O O P", "tags": "0110111011010100010100100010011100100001110011011111110100010000010011112111221212211112112211111122211222221222112122222212122111112212221211111111111111111111111111", "positions_angstrom": [[2.528, 2.356, 8.033], [2.324, 7.269, 11.303], [8.443, 10.175, 10.906], [9.384, 2.866, 5.76], [7.562, 4.114, 16.826], [9.465, 4.476, 13.99], [9.625, 6.892, 14.99], [5.701, 1.542, 8.418], [4.475, 1.271, 10.56], [1.81, 8.183, 10.095], [9.777, 0.232, 6.029], [0.184, 8.362, 10.322], [1.121, 2.605, 8.806], [0.436, 1.558, 11.402], [4.651, 5.591, 5.49], [5.046, 5.304, 8.644], [5.757, 1.38, 6.805], [9.767, 9.692, 10.053], [10.267, 6.33, 7.845], [9.431, 1.882, 11.919], [6.161, 8.542, 8.147], [0.676, 4.146, 8.65], [3.135, 4.862, 12.081], [8.3, 8.687, 6.478], [2.06, 7.514, 8.63], [2.782, 2.344, 6.414], [3.584, 6.797, 13.599], [6.246, 7.569, 5.704], [6.214, 5.723, 7.612], [2.732, 9.56, 10.023], [1.2, 2.567, 10.42], [8.1, 6.128, 11.111], [2.756, 3.814, 5.726], [6.211, 10.37, 6.33], [7.007, 2.038, 10.656], [10.495, 1.789, 7.965], [9.468, 9.701, 8.484], [2.093, 6.323, 6.321], [4.251, 1.66, 6.192], [5.268, 9.144, 10.54], [8.449, 3.003, 19.081], [7.39, 7.433, 10.325], [6.706, 8.83, 6.65], [8.045, 3.649, 6.346], [2.434, 6.219, 12.541], [0.19, 0.921, 15.632], [3.29, 5.213, 6.308], [3.756, 7.302, 16.158], [6.927, 5.231, 11.728], [4.981, 6.615, 9.62], [4.036, 10.192, 10.764], [5.326, 3.883, 9.58], [7.182, 0.91, 13.022], [9.058, 6.638, 12.36], [1.117, 7.121, 7.359], [7.958, 1.108, 11.641], [1.428, 1.684, 5.765], [7.371, 4.934, 5.518], [9.78, 4.975, 8.611], [7.188, 3.005, 17.962], [6.162, 5.963, 6.007], [6.855, 2.518, 6.37], [9.676, 9.382, 6.913], [8.59, 4.231, 7.786], [10.389, 1.69, 6.333], [5.982, 7.936, 9.657], [3.717, 4.89, 7.839], [0.492, 8.458, 6.668], [4.627, 7.37, 14.758], [9.108, 5.376, 10.042], [5.614, 2.263, 9.826], [9.88, 5.982, 13.627], [3.711, 9.224, 24.51], [5.473, 10.232, 20.362], [5.795, 3.271, 18.744], [7.247, 8.183, 20.163], [1.962, 2.823, 24.08], [1.963, 8.072, 24.078], [4.347, 8.458, 17.808], [7.214, 6.783, 24.446], [5.286, 6.118, 18.592], [3.711, 5.408, 22.979], [5.462, 8.072, 24.078], [0.137, 8.008, 19.98], [7.295, 0.47, 20.869], [7.311, 1.601, 17.136], [7.282, 5.644, 20.894], [0.216, 0.159, 22.979], [0.038, 4.204, 17.05], [0.252, 2.706, 20.108], [0.21, 3.974, 24.503], [5.461, 9.539, 22.69], [10.259, 4.357, 19.004], [4.15, 4.351, 18.933], [5.694, 6.822, 20.377], [0.156, 9.334, 18.481], [2.024, 0.422, 16.497], [1.707, 5.244, 18.798], [0.213, 6.784, 24.446], [3.714, 1.534, 24.452], [1.963, 4.288, 22.688], [7.502, 9.973, 17.521], [1.951, 1.456, 20.299], [8.965, 9.543, 22.686], [1.964, 1.561, 22.498], [8.966, 6.814, 22.492], [8.962, 2.821, 24.073], [0.213, 9.226, 24.504], [9.092, 1.41, 20.34], [7.21, 3.972, 24.499], [5.459, 1.56, 22.492], [7.214, 1.533, 24.443], [8.838, 6.977, 20.395], [1.868, 6.682, 20.198], [5.462, 6.811, 22.494], [6.289, 8.274, 17.199], [5.461, 2.822, 24.073], [8.962, 4.291, 22.685], [8.968, 1.563, 22.49], [0.212, 5.408, 22.978], [1.965, 6.81, 22.495], [7.213, 0.156, 22.977], [8.971, 5.927, 18.704], [3.712, 3.975, 24.506], [0.208, 0.265, 20.867], [7.211, 5.408, 22.978], [3.712, 0.157, 22.984], [0.128, 5.578, 20.807], [1.256, 9.442, 13.321], [1.537, 0.422, 18.522], [2.872, 0.504, 14.52], [3.733, 5.701, 20.698], [1.965, 9.536, 22.686], [8.964, 8.074, 24.074], [3.644, 0.36, 20.85], [3.712, 6.783, 24.45], [0.213, 1.533, 24.45], [5.46, 4.289, 22.684], [4.58, 8.468, 19.966], [7.213, 9.224, 24.503], [9.054, 8.557, 17.393], [0.37, 0.286, 10.451], [4.557, 3.07, 14.931], [9.111, 0.171, 18.736], [5.598, 0.426, 14.718], [3.077, 2.928, 19.738], [2.435, 7.742, 18.578], [5.71, 10.373, 18.487], [3.778, 4.49, 16.954], [5.181, 4.729, 13.017], [5.123, 8.835, 14.381], [7.686, 10.091, 15.556], [2.241, 0.066, 13.215], [7.6, 6.442, 16.642], [2.762, 2.306, 16.555], [1.497, 1.329, 12.633], [9.801, 9.318, 14.942], [2.319, 4.313, 15.049], [3.518, 10.252, 12.348], [9.405, 2.879, 15.571], [1.008, 9.055, 16.626], [1.667, 6.134, 16.514], [1.003, 6.17, 13.334], [3.78, 10.018, 16.797], [5.827, 6.26, 14.782], [3.363, 3.498, 15.802]]}, "structure_after_r2SCAN": {"cell_angstrom": [10.5, 10.5, 30.0], "elements": "O O O O O O O O O Si O O Si Si O Si Si Si O O O O O O O Si O O O O O Si O O O O O O O O O O Si Si Si O Si O O O Si O O O Si Si O O Si Si Si O Si O Si Si O O Si O Si Si O Hf O O Hf Hf Hf O O Hf Hf O O O O Hf O O O O Hf Hf Hf Hf Hf O O O O Hf Hf O O O Hf O Hf O O O Hf Hf O O Hf O O Hf O Hf O O O Hf Hf O O O O O O Hf O O O O O O O O O O La O O O O La O O P La O O La O O La O La O O O P", "tags": "0110111011010100010100100010011100100001110011011111110100010000010011112111221212211112112211111122211222221222112122222212122111112212221211111111111111111111111111", "positions_angstrom": [[2.528, 2.356, 8.033], [2.481, 7.415, 11.262], [8.508, 10.207, 10.917], [9.384, 2.866, 5.76], [7.802, 4.08, 16.62], [9.709, 4.416, 13.76], [9.831, 6.793, 14.905], [5.701, 1.542, 8.418], [4.557, 1.305, 10.558], [1.884, 8.268, 10.054], [9.777, 0.232, 6.029], [0.264, 8.43, 10.335], [1.121, 2.605, 8.806], [0.507, 1.588, 11.373], [4.651, 5.591, 5.49], [5.046, 5.304, 8.644], [5.757, 1.38, 6.805], [9.816, 9.729, 10.042], [10.267, 6.33, 7.845], [9.509, 1.903, 11.91], [6.161, 8.542, 8.147], [0.676, 4.146, 8.65], [3.27, 4.946, 11.874], [8.3, 8.687, 6.478], [2.06, 7.514, 8.63], [2.782, 2.344, 6.414], [3.706, 6.786, 13.53], [6.246, 7.569, 5.704], [6.214, 5.723, 7.612], [2.807, 9.642, 9.885], [1.263, 2.614, 10.415], [8.155, 6.14, 11.102], [2.756, 3.814, 5.726], [6.211, 10.37, 6.33], [7.112, 2.065, 10.569], [10.495, 1.789, 7.965], [9.468, 9.701, 8.484], [2.093, 6.323, 6.321], [4.251, 1.66, 6.192], [5.332, 9.16, 10.504], [8.733, 3.002, 18.867], [7.43, 7.434, 10.315], [6.706, 8.83, 6.65], [8.045, 3.649, 6.346], [2.593, 6.279, 12.409], [0.409, 0.886, 15.473], [3.29, 5.213, 6.308], [3.988, 7.334, 16.034], [7.01, 5.217, 11.708], [5.0, 6.622, 9.61], [4.113, 10.221, 10.676], [5.375, 3.896, 9.555], [7.228, 1.042, 12.971], [9.156, 6.662, 12.312], [1.117, 7.121, 7.359], [8.028, 1.162, 11.605], [1.428, 1.684, 5.765], [7.371, 4.934, 5.518], [9.78, 4.975, 8.611], [7.456, 2.986, 17.775], [6.162, 5.963, 6.007], [6.855, 2.518, 6.37], [9.676, 9.382, 6.913], [8.59, 4.231, 7.786], [10.389, 1.69, 6.333], [6.018, 7.926, 9.652], [3.717, 4.89, 7.839], [0.492, 8.458, 6.668], [4.824, 7.366, 14.612], [9.145, 5.371, 10.041], [5.682, 2.29, 9.809], [10.052, 5.951, 13.497], [4.013, 9.236, 24.283], [5.754, 10.294, 20.157], [6.068, 3.262, 18.562], [7.588, 8.149, 19.853], [2.264, 2.835, 23.853], [2.265, 8.084, 23.85], [4.59, 8.527, 17.639], [7.516, 6.795, 24.219], [5.607, 6.115, 18.371], [4.013, 5.42, 22.752], [5.765, 8.083, 23.851], [0.414, 7.996, 19.822], [7.602, 0.464, 20.641], [7.563, 1.571, 16.978], [7.57, 5.641, 20.675], [0.518, 0.17, 22.752], [0.346, 4.143, 16.807], [0.544, 2.706, 19.884], [0.512, 3.986, 24.276], [5.763, 9.55, 22.463], [10.589, 4.34, 18.754], [4.441, 4.366, 18.737], [6.0, 6.84, 20.15], [0.45, 9.318, 18.328], [2.232, 0.42, 16.326], [1.982, 5.321, 18.532], [0.515, 6.796, 24.219], [4.016, 1.546, 24.225], [2.265, 4.299, 22.461], [7.788, 9.955, 17.38], [2.235, 1.473, 20.082], [9.267, 9.554, 22.459], [2.267, 1.573, 22.271], [9.268, 6.825, 22.265], [9.264, 2.833, 23.846], [0.515, 9.237, 24.277], [9.387, 1.422, 20.116], [7.512, 3.984, 24.272], [5.761, 1.571, 22.265], [7.516, 1.544, 24.216], [9.144, 6.926, 20.159], [2.151, 6.702, 19.987], [5.764, 6.822, 22.267], [6.515, 8.31, 16.996], [5.763, 2.834, 23.846], [9.264, 4.302, 22.458], [9.27, 1.574, 22.263], [0.514, 5.419, 22.751], [2.267, 6.821, 22.267], [7.515, 0.168, 22.75], [9.279, 5.872, 18.475], [4.015, 3.987, 24.278], [0.502, 0.266, 20.648], [7.514, 5.419, 22.75], [4.015, 0.169, 22.756], [0.431, 5.553, 20.587], [1.406, 9.437, 13.264], [1.813, 0.428, 18.339], [3.064, 0.546, 14.379], [4.035, 5.712, 20.471], [2.267, 9.548, 22.459], [9.266, 8.086, 23.847], [3.922, 0.388, 20.63], [4.014, 6.794, 24.222], [0.515, 1.545, 24.222], [5.762, 4.301, 22.456], [4.919, 8.502, 19.785], [7.515, 9.235, 24.276], [9.325, 8.532, 17.26], [0.413, 0.354, 10.373], [4.846, 2.954, 14.846], [9.426, 0.188, 18.528], [5.774, 0.394, 14.707], [3.332, 2.967, 19.518], [2.702, 7.869, 18.466], [5.953, 10.402, 18.282], [4.046, 4.478, 16.766], [5.237, 4.67, 12.95], [5.319, 8.811, 14.179], [7.951, 10.064, 15.421], [2.371, 0.07, 13.123], [7.773, 6.417, 16.509], [2.95, 2.324, 16.413], [1.59, 1.319, 12.569], [10.014, 9.23, 14.844], [2.692, 4.284, 14.789], [3.593, 10.217, 12.234], [9.605, 2.824, 15.353], [1.277, 9.034, 16.456], [1.908, 6.097, 16.224], [1.166, 6.193, 13.207], [4.038, 10.07, 16.584], [5.99, 6.23, 14.647], [3.634, 3.453, 15.653]]}, "run_times": ["melt and quench of 2 cells with the learned potential PET-MAD, 64 runs (166 atoms): 2,518 to 6,995 s each on 4 vCPUs (AMD EPYC, Intel Xeon).", "r²SCAN relaxation, 128 runs (166 atoms): 120 to 967 s each on 16 vCPUs (AMD EPYC, Intel Xeon).", "HSE06 single point, 4 runs (166 atoms): 465 to 1,938 s each on 16 vCPUs (AMD EPYC, Intel Xeon)."]}